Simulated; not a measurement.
{"formula": "Li4GaAl3O8", "space_group": "R-3m", "property": "spin–orbit splittings at the band edges", "method": {"name": "r²SCAN with spin–orbit coupling", "program": "dft", "known_error": "In our tests on 11 semiconductors with no atom heavier than tellurium, r²SCAN's split-off energies were typically 5% under the measured ones (in Carrier and Wei, arXiv:cond-mat/0403409), while its gaps are usually too narrow, and its spin splittings have had only one test against measurement (Sakano et al., arXiv:1205.3005)."}, "notes": ["The bands, and so the gap, were made self-consistent with spin–orbit coupling, with no atom moved.", "The crystal has an inversion, which with time reversal keeps every level twofold, so no band's spins are split.", "Coordinates of k are in the reciprocal axes of the conventional cell.", "The remaining notes are on the crystal's structure and ground state.", "The gap in r²SCAN is typically 20 to 30% too narrow, by our tests."], "values": {"r²SCAN_gap_without_the_coupling_eV": 6.43, "r²SCAN_gap_with_the_coupling_eV": 6.43, "valence_top_at": "zone-boundary point k = (0, 0.5, 1)", "conduction_bottom_at": "Γ", "valence_spin_splitting_meV": 0, "valence_spin_splitting_coefficient_α_eV_Å": 0, "conduction_spin_splitting_meV": 0, "conduction_spin_splitting_coefficient_α_eV_Å": 0}, "structure": {"cell": {"a": 5.653, "c": 14.229}, "sites": [["Li", "3a", 0, 0, 0], ["Li", "9e", 0.5, 0, 0], ["Ga", "3b", 0, 0, 0.5], ["Al", "9d", 0.5, 0, 0.5], ["O", "6c", 0, 0, 0.2385], ["O", "18h", 0.1623, 0.8377, 0.0939]], "relaxed_in": "r²SCAN", "starting_structure": "a calculated one from the Alexandria database"}, "ground_state": {"method": "r²SCAN", "program": "dft", "energy_above_hull_meV_per_atom": 18, "magnetic_order": "none"}, "notes_on_the_results": {"notes": ["Without the coupling, neither edge is a threefold level that lies clear of the other bands, so no split-off energy is given."]}, "run_times": {"this_property": ["r²SCAN+SOC single point with band energies (16 atoms, 4×4×4 k-mesh, with a search for the band edges over many further k-points): 6 s on 16 vCPUs (Intel Xeon)."]}}